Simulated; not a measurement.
{"series": "Knocking atoms off Co(0001), with a full layer of H in fcc hollows, along the normal", "what_changes": "the kicked atoms", "about": "These values are gathered from the members' own records, and the series may have further members that aren't given here. A pair of members is compared in the methods that have both. The methods disagree on it if two put it in opposite orders, each by more than any stated margin, and it's otherwise too close to tell if one is within that margin. Signs are counted likewise. A percentage is null where the mean size is within the margin. Agreement between methods doesn't show that they're right.", "quantities": [{"quantity": "the least kick that takes it off, in eV", "methods_and_checks": ["Molecular dynamics in r²SCAN in VASP, on few k-points, with each threshold found to within 3%. Where surfaces are compared, each has one site, chosen for its few bonds to the host, and beside a foreign atom if any is. It needn't be the easiest site. A group's atoms all get the same velocity, and the threshold for a recoil of just one of them could be quite different. A sample was searched again in other functionals. Three thresholds in r²SCAN were checked against electron-beam damage. A threshold's largest part is the energy to free an atom, which was checked by 24 elements' cohesive energies, without zero-point or spin–orbit terms. In r²SCAN those are a mean of 0.36 eV (6%) off, and the differences between elements 0.51 eV (25%), of which 94% have the right sign. The three thresholds meet the marks that were set beforehand, but those differences miss theirs, of 20%, so a comparison between elemental solids is rough."], "members": [{"member": "Co from atom 49, with 12 bonds to Co and H", "note": "Its own record lists doubts.", "r²SCAN": 6.91}, {"member": "CoH from atom 49, with 13 bonds to Co and H", "note": "Co leaves.", "r²SCAN": 7.03}]}, {"quantity": "the frozen removal energy, in eV", "methods_and_checks": ["In VASP, on few k-points. The energy to take the kicked atoms far away with every atom frozen, theirs and the slab's, as single points on the r²SCAN structure. The slab and the free atoms are each neutral, and each the lowest that a few starting spins led to. The other methods start from r²SCAN's electronic states, and only rVV10 has long-range dispersion. Nothing relaxes, so it's more than a desorption energy. It can't be measured."], "members": [{"member": "Co from atom 49, with 12 bonds to Co and H", "note": "Its own record lists doubts.", "r²SCAN": 6.43, "r²SCAN+rVV10": 6.72, "PBEsol": 7.85, "RPBE": 5.85}, {"member": "CoH from atom 49, with 13 bonds to Co and H", "r²SCAN": 6.37, "r²SCAN+rVV10": 6.71, "PBEsol": 8.01, "RPBE": 5.82}], "agreement": {"margin": 0.1, "all methods": {"on_each_member's_sign": {"agree": 2, "disagree": 0}, "on_each_pair's_order": {"agree": 0, "disagree": 0, "too_close_to_tell": 1}}, "r²SCAN+rVV10 against r²SCAN": {"on_each_member's_sign": {"agree": 2, "disagree": 0}, "on_each_pair's_order": {"agree": 0, "disagree": 0, "too_close_to_tell": 1}, "mean_difference": 0.315, "mean_absolute_difference_as_percent_of_the_mean_size": 4.9, "mean_absolute_difference_in_changes_between_members_as_percent_of_their_mean_size": null}, "PBEsol against r²SCAN": {"on_each_member's_sign": {"agree": 2, "disagree": 0}, "on_each_pair's_order": {"agree": 0, "disagree": 0, "too_close_to_tell": 1}, "mean_difference": 1.53, "mean_absolute_difference_as_percent_of_the_mean_size": 23.9, "mean_absolute_difference_in_changes_between_members_as_percent_of_their_mean_size": null}, "RPBE against r²SCAN": {"on_each_member's_sign": {"agree": 2, "disagree": 0}, "on_each_pair's_order": {"agree": 0, "disagree": 0, "too_close_to_tell": 1}, "mean_difference": -0.565, "mean_absolute_difference_as_percent_of_the_mean_size": 8.8, "mean_absolute_difference_in_changes_between_members_as_percent_of_their_mean_size": null}}}]}